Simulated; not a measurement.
{"formula": "Sc8O3N5", "space_group": "R-3m", "property": "electric field gradients and quadrupole couplings", "method": {"name": "r²SCAN", "program": "dft", "known_error": "In our tests on 74 crystals, 83 quadrupole couplings of various elements lay typically 10% from the measured ones, and within 25% four times in five, though small ones can be far off."}, "notes": ["The gradients are for atoms at rest. Vzz is the tensor's principal value of largest size. A coupling is the size of eQVzz/h, for the isotope's tabulated quadrupole moment Q (Stone, IAEA, INDC(NDS)-0833, 2021). A site's number counts its element's sites in the structure's order."], "caution": "Some of these results are doubtful; see the notes after them.", "values": {"sites": {"Sc1": {"Vzz_1e21_V_per_m2": 0.39, "asymmetry": 0.0, "Vzz_axis": "along c", "isotope": "45Sc", "quadrupole_coupling_size_MHz": 2.06, "highest_NQR_line_MHz": 0.442}, "Sc2": {"Vzz_1e21_V_per_m2": -2.55, "asymmetry": 0.14, "Vzz_axis": "towards a neighbouring N", "isotope": "45Sc", "quadrupole_coupling_size_MHz": 13.6, "highest_NQR_line_MHz": 2.9}, "O": {"Vzz_1e21_V_per_m2": 0.62, "asymmetry": 0.32, "isotope": "17O", "quadrupole_coupling_size_MHz": 0.383, "highest_NQR_line_MHz": 0.113}, "N1": {"Vzz_1e21_V_per_m2": 0.48, "asymmetry": 0.0, "isotope": "14N", "quadrupole_coupling_size_MHz": 0.237, "highest_NQR_line_MHz": 0.178}, "N2": {"Vzz_1e21_V_per_m2": -0.44, "asymmetry": 0.0, "isotope": "14N", "quadrupole_coupling_size_MHz": 0.218, "highest_NQR_line_MHz": 0.164}, "N3": {"Vzz_1e21_V_per_m2": 0.38, "asymmetry": 0.38, "isotope": "14N", "quadrupole_coupling_size_MHz": 0.189, "highest_NQR_line_MHz": 0.16}}}, "structure": {"cell": {"a": 6.325, "c": 15.513}, "sites": [["Sc", "6c", 0, 0, 0.2536], ["Sc", "18h", 0.1644, 0.8356, 0.5856], ["O", "9d", 0.5, 0, 0.5], ["N", "3a", 0, 0, 0], ["N", "3b", 0, 0, 0.5], ["N", "9e", 0.5, 0, 0]], "relaxed_in": "r²SCAN", "starting_structure": "a guess, made by putting other elements into another crystal's structure, and relaxing or resizing it with learned potentials"}, "ground_state": {"method": "r²SCAN", "program": "dft", "energy_above_hull_meV_per_atom": 0, "magnetic_order": "none"}, "notes_on_the_results": {"notes": ["At O, N1, N2 and N3, a coarser mesh of k-points may change the gradient by up to a quarter, or by 0.04 × 10²¹ V/m² where it is small."]}, "run_times": {"this_property": ["r²SCAN single point with electric field gradients, 2 runs (16 atoms): 8 s (8×8×8 k-mesh) and 14 s (10×10×10 k-mesh) on 16 vCPUs (AMD EPYC)."]}}